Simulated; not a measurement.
{"formula": "Nd7AsBr12", "space_group": "R-3", "property": "band gap", "method": {"name": "HSE06, without phonons or spin–orbit coupling", "program": "our DFT code", "known_error": "In our tests HSE06 closed several narrow gaps, of up to 0.3 eV, and an optical one of 0.75 eV. A zero can also be false where the real crystal has a lower symmetry."}, "notes": ["The calculation keeps the crystal's symmetry, so it could miss a gap that needs orbitals or charges to order, or atoms to pair.", "The remaining notes are on the crystal's structure and ground state.", "Nd is calculated as trivalent, with its 4f electrons held in the core, so their moment and levels are left out. Its PAW file is pslibrary's, regenerated with an added f projector that was set by agreement with VASP.", "Nd is really divalent in salts such as its diiodide, but is held trivalent here. This crystal's salt-forming anions can't take three electrons from each Nd, so it may really hold Nd²⁺, with another gap, volume and energy, or lie above a mixture that does."], "structure": {"cell": {"a": 14.993, "c": 10.007}, "sites": [["Nd", "3a", 0, 0, 0], ["Nd", "18f", 0.0493, 0.1709, 0.3417], ["As", "3b", 0, 0, 0.5], ["Br", "18f", 0.0221, 0.5902, 0.1684], ["Br", "18f", 0.0529, 0.1861, 0.8423]], "relaxed_in": "r²SCAN+rVV10", "starting_structure": "a calculated one from the Alexandria database"}, "values": {"band_gap_eV": 0.0}, "ground_state": {"method": "r²SCAN+rVV10", "program": "our DFT code", "energy_above_hull_meV_per_atom": 16, "band_gap_eV": 0.0, "magnetic_order_without_4f_moments": "none"}, "notes_on_the_results": {"notes": ["The bands touch, cross or nearly do, so any gap is under 0.05 eV.", "The band edges aren't followed once the gap has closed, so how far the bands overlap or have crossed is unknown."]}, "run_times": {"this_property": ["Our DFT code, HSE06 single point with band energies (20 atoms, 3×3×3 k-mesh, bands at 5 k-points): 5.1 min on 32 vCPUs (Intel Xeon)."]}}